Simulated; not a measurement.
{"formula": "Zr6RhIn2", "space_group": "P-62m", "property": "optical response and colour of a metal", "method": {"name": "r²SCAN", "program": "dft", "known_error": "In our tests on 21 metals, its reflectance near 633 nm missed the measured one by 4 percentage points in the median, but by 19 to 28 in copper, TiN and AuAl₂, and in an earlier test by 38 in VN."}, "notes": ["The spectrum is that of independent particles, without local fields or spin–orbit coupling. The free electrons' damping isn't calculated, but taken as 0.1 eV. The transitions between bands are smeared by 0.1 eV, and their lifetimes, which would smooth peaks and dips, are left out.", "A reflectance is a flat surface's at normal incidence, and the colour is that of its mirror reflection in daylight. They and ε are means over polarisations. The film is free-standing and has that mean ε, and the sunlight is AM1.5G. The sphere is far smaller than the wavelength, and a value for a range is a mean over photon energy.", "These are the figures of the magnetic order that is given, and can change much with that order. The plasma energy and colour can be far off if the moments are false.", "The lowest plasmon is taken as the first energy at which ε₁ rises through zero with an ε₂ under 2, or under 5 if that zero is sharp. The strongest peak of energy loss can lie far higher. Over 8 eV ε₁ often grazes zero, so the plasmon can be many eV wide, and another zero could have counted. Its energy hasn't been tested against measurement."], "caution": "The crystal's structure or ground state is in some doubt; see the notes after the results.", "values": {"unscreened_plasma_energy_of_free_electrons_eV": 3.35, "least_unscreened_plasma_energy_over_polarisations_eV": 2.0, "polarisation_of_plasmon_and_onset": "along c", "lowest_plasmon_eV": 15.17, "interband_onset_eV": null, "reflectance_percent": {"450 nm": 49, "550 nm": 49, "633 nm": 53, "650 nm": 53}, "permittivity_at_633_nm": {"ε1": 1.1, "ε2": 20}, "interband_ε2": {"0.5 eV": 67, "0.75 eV": 38, "1 eV": 28, "1.25 eV": 24, "1.5 eV": 22, "2 eV": 20, "3 eV": 14, "5 eV": 8.6}, "colour_CIELAB": {"L*": 77, "a*": 0, "b*": 1, "C*": 1}, "sunlight_absorbed_by_an_opaque_piece_percent": 44, "daylight_through_a_10_nm_film_percent": 25, "width_of_hyperbolic_range_eV": 0.0, "absorption_of_a_small_sphere_in_water_um2_per_um3": {"400 to 700 nm": 15, "700 to 1350 nm": 5.6}, "mean_interband_ε2_from_800_to_2500_nm": 33}, "structure": {"cell": {"a": 8.182, "c": 3.419}, "sites": [["Zr", "3f", 0.3954, 0, 0], ["Zr", "3g", 0.7484, 0, 0.5], ["Rh", "1a", 0, 0, 0], ["In", "2d", "1/3", "2/3", 0.5]], "relaxed_in": "r²SCAN", "starting_structure": "a calculated one from the Alexandria database"}, "ground_state": {"method": "r²SCAN", "program": "dft", "energy_above_hull_meV_per_atom": 19, "magnetic_order": "ferromagnetic", "kind_of_order_is_decided_in_this_method": false}, "notes_on_the_results": {"notes": ["The free electrons' plasma energy is 3.35 eV (2.0 across c and 5.1 along c). The plasmon is given for light polarised along c, where the crystal conducts best. That polarisation's ε₁ first rises through zero at 2.18 eV, but with an ε₂ of 18 that is too damped to count as a plasmon. The lowest zero that is sharp, or has little loss, is the plasmon at 15.17 eV.", "For light polarised along c, the ε₂ of the transitions between bands is already over 1 at 0.3 eV, the lowest energy that is looked at, so no onset is given. A clear window, in which it stays under 1 just above the plasmon, is looked for only where the plasmon lies under 5 eV.", "At 633 nm, by axis, ε is 2.3 + 20i across c and −1.3 + 20i along c. Depending on the polarisation, it reflects 52% across c and 55% along c, a contrast of 3 points.", "The absorption of a small sphere of it in water has no strong, clear peak between 0.5 and 5 eV, but rises to 60 μm² per μm³ by 5 eV. The sphere's plasmon needs ε₁ near −3.5 and a small ε₂.", "From 0.77 eV to 2.18 eV, ε₁ is negative for one polarisation and positive for another, and that is the widest of several such stretches. But to count as hyperbolic it has to be larger in size than ε₂ in both, and no such range is 0.05 eV wide. Within that stretch it comes nearest at 1.39 eV, where ε is 6.1 + 23i across c and −5.3 + 20i along c.", "The remaining notes are on the crystal's structure and ground state.", "The magnetic order is undecided, since the lowest states are too close to rank with confidence. DFT often gives a metal weak moments that the real one lacks, so this one's may not be real."]}, "run_times": {"this_property": ["r²SCAN single point with independent-particle optics (9 atoms, 540 k-points, 153 bands, k·p interpolation between the k-points, spin-polarised): 3.6 min on 4 vCPUs (AMD EPYC)."]}}